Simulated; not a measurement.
{"formula": "Cs2Pb2O3", "space_group": "I2_13", "property": "refractive index and optical absorption", "method": {"name": "r²SCAN+rVV10 by independent particles, moved to HSE06's gap, without excitons, local fields, phonons or spin–orbit coupling", "program": "dft", "known_error": "In our tests on 54 crystals with direct gaps over 1.2 eV, it missed the refractive index measured below the gap by 3% on average, while Abbe numbers were about a quarter too high, and absorption near the edge was often only half the measured."}, "notes": ["The onsets share the error of HSE06's gap. In our tests on 56 compounds of Tl, Pb or Bi, HSE06 without spin–orbit coupling missed the measured gap by 0.5 eV on average, and was usually too wide.", "The remaining notes are on the crystal's structure and ground state.", "The gap in r²SCAN+rVV10 is typically 20 to 30% too narrow, by our tests.", "With spin–orbit coupling a gap in r²SCAN+rVV10 is usually too narrow, so it needn't be nearer the real one than the gap without."], "caution": "Some of these results are doubtful; see the notes after them.", "values": {"refractive_index_at_long_wavelengths": 2.12, "electronic_permittivity": 4.5, "refractive_index_at_589_nm": 2.29, "abbe_number": null, "onset_of_direct_absorption_at_1_per_μm_eV": 2.48, "onset_above_band_gap_eV": 0.02, "onset_of_direct_absorption_at_10_per_μm_eV": 3.26, "direct_absorption_at_589_nm_per_μm": 0, "efficiency_of_an_ideal_solar_cell_0.5_μm_thick_by_direct_absorption_percent": 12.6}, "structure": {"cell": {"a": 9.004}, "sites": [["Cs", "8a", 0.0064, 0.0064, 0.0064], ["Pb", "8a", 0.2405, 0.2405, 0.2405], ["O", "12b", 0.2588, 0, 0.25]], "relaxed_in": "r²SCAN+rVV10", "starting_structure": "a calculated one from the Materials Project"}, "ground_state": {"method": "r²SCAN+rVV10", "program": "dft", "energy_above_hull_meV_per_atom": 0, "magnetic_order": "none"}, "notes_on_the_results": {"notes": ["Every transition is moved up by 0.47 eV, which makes the least direct gap 2.46 eV, as in HSE06. That is also its band gap.", "The transition across r²SCAN+rVV10's least direct gap, at H, is allowed: its Kane energy 2|p|²/m is 4.88 eV, as a mean over polarisations. That is summed over the 3 transitions within about 0.03 eV of the lowest.", "Up to 9 eV, the mean ε₂, smoothed by 0.1 eV, has peaks of 5.1 at 4.4 eV and 4.1 at 5.7 eV.", "The index rises by 0.2243 from 656 to 486 nm, for an Abbe number of 5.7, which doesn't count, since the crystal absorbs at or near those wavelengths.", "Sunlight (AM1.5G) offers 6.7 mA/cm² above the band gap of 2.46 eV, of which a film 500 nm thick on a mirror, with no reflection at its front, absorbs 6.3. With only the radiative loss of a perfect absorber with that gap, a film's efficiency would be 12.6%.", "Spin–orbit coupling, which is left out, narrows the least direct gap by 0.63 eV, and may move the onsets by as much. The absorption at 589 nm could then be much stronger. A solar cell's efficiency could be far from this one."]}, "run_times": {"this_property": ["HSE06 single point with band energies (14 atoms, 3×3×3 k-mesh, bands at 3 k-points): 21 s on 16 vCPUs (AMD EPYC).", "r²SCAN+rVV10 single point with independent-particle optics (14 atoms, 4×4×4 k-mesh, 130 bands, k·p interpolation between the k-points): 70 s on 4 vCPUs (Intel Xeon).", "r²SCAN+rVV10 single point with independent-particle optics (14 atoms, 4×4×4 k-mesh, 1 k-point for the optics, 26 empty bands): 22 s on 4 vCPUs (AMD EPYC).", "Together these used 12 vCPU-minutes."]}}